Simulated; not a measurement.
{"formula": "Ag5(BF4)2F4", "space_group": "P-1", "property": "band gap", "method": {"name": "HSE06, without phonons or spin–orbit coupling", "program": "dft", "known_error": "We have no test on such magnets, and in our tests on 44 magnetic insulators of 3d metals HSE06 missed the measured gap by 0.7 eV on average."}, "notes": ["Whether the gap is direct is judged in the zone of the magnetic cell, which is twice as large as the crystal's primitive cell and folds its bands.", "The remaining notes are on the crystal's structure and ground state.", "r²SCAN can choose the wrong magnetic order, or give one to a crystal that really has none."], "caution": "The crystal's structure or ground state is in some doubt; see the notes after the results.", "structure": {"cell": {"a": 6.664, "b": 6.765, "c": 6.704, "alpha": 64.77, "beta": 68.29, "gamma": 71.3}, "sites": [["Ag", "1a", 0, 0, 0], ["Ag", "2i", 0.0849, 0.3416, 0.3177], ["Ag", "2i", 0.4454, 0.7853, 0.1844], ["B", "2i", 0.388, 0.7419, 0.6865], ["F", "2i", 0.0716, 0.7107, 0.2816], ["F", "2i", 0.2335, 0.8698, 0.5604], ["F", "2i", 0.193, 0.148, 0.0657], ["F", "2i", 0.2972, 0.5678, 0.8736], ["F", "2i", 0.4407, 0.8747, 0.765], ["F", "2i", 0.4206, 0.3482, 0.4526]], "relaxed_in": "r²SCAN", "starting_structure": "a calculated one from the Alexandria database"}, "values": {"band_gap_eV": 2.2, "gap_type": "indirect", "least_direct_gap_eV": 2.23, "sizes_of_the_largest_moments_within_atomic_spheres_μB": {"Ag": 0.57}}, "ground_state": {"method": "r²SCAN", "program": "dft", "energy_above_hull_meV_per_atom": 14, "band_gap_eV": 0.79, "magnetic_order": "antiferromagnetic"}, "notes_on_the_results": {"notes": ["The remaining notes are on the crystal's structure and ground state.", "The crystal's relaxation moved far from the starting structure."]}, "run_times": {"this_property": ["HSE06 single point with band energies (38 atoms, 18 k-points, bands at 6 k-points, spin-polarised): 59 s on 32 vCPUs (AMD EPYC)."]}}